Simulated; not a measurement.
{"film": "amorphous Ga₂O₃", "defect": "an oxygen vacancy", "method": "Plane-wave PAW DFT in VASP 6.6.1, with the potentials In_d, Ga_d_GW, Zn, O and H, at 450 eV, in a periodic amorphous cell of about 72 metal atoms, made self-consistent at the one k-point (¼, ¼, ¼). Each run begins with a rough one in PBEsol, which in a charged cell gives a BRMIX warning, as it starts from neutral atoms. Every run is a single point at a structure that r²SCAN relaxed in our DFT code, in a cell that a learned potential had quenched. A defect's structure is a minimum from a search about one site. It needn't be the lowest there, nor its charge the stable one. The cell has one defect for about 100 O, and a uniform background cancels any charge. Its O are matched to the perfect film's by the least movement, which also names any vacant site, and a distance from the defect is from the nearest of that site and its H. r²SCAN and LAK are meta-GGAs, and HSE06 is a screened hybrid. A shift is a core electron's binding energy, as XPS sees it, less its element's mean in the perfect cell. An initial-state shift has no hole, and is that of the depth of r²SCAN's 1s level, for the metals too. A shift with the hole comes from the cost in total energy of taking an electron from one atom's O 1s, In 3d, Ga 2p or Zn 2p shell and out of the cell, while the valence electrons relax, without spin, and the atoms and the other core electrons are held. That cost less the 1s level's depth is set against its mean over eight O, or two atoms of that metal, drawn at random from the perfect cell, and the difference is added to the initial-state shift. A defect's cell is aligned with the perfect one on the levels of the half of the atoms that lie furthest from the defect. The atoms described are any hydroxyl's O, the nearest metal to any H on metal and, where electrons are trapped, the nearby metal or pair of metals whose spheres gain most s electrons in r²SCAN. Beside an H, those must also match the metals that hold the electrons in our DFT code. If that leaves no O or no metal, the most changed one is added, which is that within 4 Å whose 1s level the defect moves most, up or down. In, Ga and Zn count as bonded to O within 2.65, 2.35 and 2.5 Å, and to H within 2.45, 2.2 and 2.25, and H to O within 1.3.", "film's_making": "The film is modelled by 8 cubic, periodic and stoichiometric cells of 180 atoms, with no surface and no hydrogen of their own. A learned potential cooled each from a melt, at 10 K/ps from 1,900 to 700 K, at no pressure. r²SCAN relaxed the cells to zero pressure, though a cube keeps a shear stress of about 1 GPa, and aged them: it put a vacancy (neutral, and +2) or a proton at each O, or a hydride beside each metal atom, relaxed, undid that and relaxed again, and kept any form that was over 0.04 eV lower with no O–O or metal–metal bond. A wider search can still find lower ones. A sputtered or ALD film isn't made so, and its structure may differ.", "known_errors": "An initial-state shift can have the wrong sign beside a defect: in our first 450 or so defects, r²SCAN's hole added 0.4 to 1.0 eV at a hydroxyl, and took 0.3 to 1.0 eV from a metal with trapped electrons, 0.2 ± 0.1 from a hydride's metal and 0.1 ± 0.2 from an O beside a vacancy. Beside a charged defect that was alone, with no free carriers, the shifts would be roughly 0.2 eV higher for each positive charge and lower for each negative one, which can be 100% of them, and that isn't added. The few drawn atoms leave the zero of the shifts with a hole unsure by about 0.04 eV, or 8% of a shift of 0.5 eV. In five defects' cells, a cutoff of 600 eV or four k-points moved r²SCAN's shifts by at most 0.01 eV, or 2% of their mean size. Between gases, such shifts were within about 5% of those of PySCF with all electrons, though each metal had only two or three gases. No larger cell was tried, and no second code has repeated a film.", "lab_check": "Against hydroxyls' measured O 1s shifts in eight crystalline hydroxides and oxyhydroxides, r²SCAN's were 14% (0.16 eV) off on average, mostly too small, which passes our bar of 25%. LAK's and HSE06's were 12% off. In amorphous InGaZnO₄, ZnGa₂O₄ and ZnAl₂O₄, seven separations of O 1s from a metal's line, less the same in that metal's own oxide, were 92% (0.23 eV) off in r²SCAN, which misses that bar, though the sources themselves scatter by 0.1 to 0.3 eV. The shifts of metal–metal bonds in GaSe and InSe had the right sign and were 33% too small, but are too few for a test. No shift at a vacancy or a hydride was checked.", "series": "XPS shifts: oxygen vacancies in amorphous Ga₂O₃", "cell": {"name": "cell 4, site 179", "atoms_with_no_defect": "Ga72 O108", "side_Å": 12.82, "film's_density_g/cm³": 5.26}, "charge": "0", "metals_about_the_vacant_site_in_the_perfect_film": "Ga3", "atoms_within_4_Å_of_the_defect_or_described_below,_by_their_numbers_in_this_cell,_xyz_in_Å": "the vacant site: 0.00 0.00 0.00; Ga 8: 0.99 -0.01 1.27; Ga 66: -1.40 -0.42 0.69; O 167: 0.97 1.42 -1.78; O 174: 2.13 1.40 0.99; O 127: -0.92 -2.03 1.71; Ga 47: 1.41 -0.17 -2.60; O 120: -2.60 -1.40 -0.41; O 75: 2.06 -1.55 1.53; Ga 22: 1.83 2.48 -0.59; O 122: 0.43 -0.02 3.12; O 171: -2.43 0.62 2.04; O 166: -1.81 1.37 -2.61; O 103: 0.83 -1.90 -2.86; O 72: 0.56 -3.56 -0.34; O 123: -3.32 1.51 -0.28; O 89: -1.67 3.27 0.37; Ga 34: 2.13 -3.08 0.52; Ga 69: -0.04 -1.81 3.36; Ga 6: -2.31 2.77 -1.38", "atoms": [{"line": "O 1s of atom 171", "is": "the most changed O within 4 Å", "neighbours_(and_how_many_O_each_metal_has)": "Ga at 1.83 Å (4 O), Ga at 1.92 Å (5 O), Ga at 1.99 Å (3 O)", "from_the_defect_Å": 3.23, "in_the_perfect_film": "Ga at 1.86 Å (4 O), Ga at 1.90 Å (4 O), Ga at 1.94 Å (5 O)", "moved_from_there_Å": 0.05, "initial-state_shift_in_r²SCAN_eV": 0.44, "of_which_the_change_from_the_perfect_film_eV": -0.39, "shift_with_the_hole_eV": {"r²SCAN": 0.33, "LAK": 0.34, "HSE06": 0.32}}, {"line": "Ga 2p of atom 66", "is": "a metal with a share of the trapped electrons", "neighbours": "O at 1.90, 1.96 and 1.99 Å; nearest metal Ga at 2.49 Å", "from_the_defect_Å": 1.62, "in_the_perfect_film": "O at 1.84, 1.84, 1.89 and 1.90 Å; nearest metal Ga at 3.17 Å", "moved_from_there_Å": 0.25, "s_electrons_gained_in_r²SCAN": 0.13, "initial-state_shift_in_r²SCAN_eV": 0.31, "of_which_the_change_from_the_perfect_film_eV": -0.08, "shift_with_the_hole_eV": {"r²SCAN": -0.08, "LAK": -0.1, "HSE06": -0.1}}, {"line": "Ga 2p of atom 8", "is": "a metal with a share of the trapped electrons", "neighbours": "O at 1.84, 1.89 and 1.93 Å; nearest metal Ga at 2.49 Å", "from_the_defect_Å": 1.61, "in_the_perfect_film": "O at 1.87, 1.89, 1.92, 1.99 and 2.17 Å; nearest metal Ga at 2.90 Å", "moved_from_there_Å": 0.46, "s_electrons_gained_in_r²SCAN": 0.12, "initial-state_shift_in_r²SCAN_eV": 0.04, "of_which_the_change_from_the_perfect_film_eV": -0.16, "shift_with_the_hole_eV": {"r²SCAN": -0.37, "LAK": -0.43, "HSE06": -0.41}}], "other_atoms_within_4_Å": {"columns": "the atom (and its neighbours), its distance from the defect in Å, its initial-state shift in r²SCAN, and the change in that from the perfect film, in eV", "rows": ["O 167 (Ga3) 2.47 0.04 0.01", "O 174 (Ga3) 2.73 -0.08 0.01", "O 127 (Ga3) 2.81 -0.01 -0.10", "Ga 47 (4 O) 2.96 0.53 0.27", "O 120 (Ga3) 2.98 0.37 -0.14", "O 75 (Ga3, was Ga4) 3.00 -0.17 -0.25", "Ga 22 (4 O) 3.14 -0.48 -0.39", "O 122 (Ga3) 3.15 0.10 0.07", "O 166 (Ga3) 3.47 -0.17 0.19", "O 103 (Ga3) 3.53 0.16 0.14", "O 72 (Ga3) 3.62 0.10 -0.08", "O 123 (Ga3) 3.66 -0.72 -0.20", "O 89 (Ga3) 3.69 -0.29 -0.09", "Ga 34 (4 O) 3.78 -0.08 -0.27", "Ga 69 (4 O, was 5 O) 3.81 -0.07 0.04", "Ga 6 (5 O) 3.86 -0.36 -0.09"]}, "initial-state_shifts_in_r²SCAN_of_the_cell's_107_O": {"mean_change_from_the_perfect_film_of_the_12_within_4_Å_eV": -0.07, "greatest_eV": {"here": 0.96, "at_the_same_sites_in_the_perfect_film": 0.87}, "number_over_+0.8_eV": {"here": 3, "at_the_same_sites_in_the_perfect_film": 2}}, "mean_seconds_for_one_hole_on_16_vCPUs,_with_the_last_two_starting_from_r²SCAN's_orbitals": {"the start in PBEsol": 269, "r²SCAN": 366, "LAK": 379, "HSE06": 2651}, "run_times": ["r²SCAN ground state, with core levels and field gradients, in VASP, 2 runs (179 to 180 atoms): 483 to 690 s each on 16 vCPUs (Intel Xeon).", "single points with a core hole in r²SCAN, then LAK, then HSE06, in VASP, 3 runs (179 atoms): 2,043 to 4,967 s each on 16 vCPUs (AMD EPYC, Intel Xeon).", "LAK ground state, with core levels and field gradients, in VASP (179 atoms): 909 s on 16 vCPUs (AMD EPYC).", "HSE06 ground state, with core levels and field gradients, in VASP (179 atoms): 2,932 s on 16 vCPUs (AMD EPYC)."]}